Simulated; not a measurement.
{"property": "XPS core-level shifts at a defect", "host": "crystalline InGaZnO₄, with Ga and Zn ordered in rows", "formula": "InGaZnO4", "space_group": "P2/m", "defect": "Zn on a site of In", "symbol": "Zn_In(-1)", "charge": -1, "series": ["Core-level shifts of the host's atoms around native defects in crystalline InGaZnO₄, with Ga and Zn ordered in rows"], "method": "Every value is calculated by DFT, and not measured, in the plane-wave PAW program VASP 6.6.1. The cell has 168 sites, on a lattice from r²SCAN in our DFT code, with one mean-value k-point, a cutoff of 410 eV, a finer grid for the density than usual and the PAW files Ga_d_GW, In_d, O and Zn. The start is the lowest state of this charge in an earlier search of many sites, shapes and spins, in r²SCAN and HSE06. Its relaxation is in the meta-GGA r²SCAN, as a closed shell. That state's bonds, charges and core levels are used to choose at most three atoms, within 5.5 Å of the defect. On that structure, r²SCAN, the screened hybrid HSE06 and the GGA PBEsol give each one's binding energy as the difference of two total energies (ΔSCF), without and with a whole core hole. Its electron leaves the cell, the valence electrons relax, and the atoms and the other core electrons are held. The hole has no spin, and there is no spin–orbit coupling. Such an energy holds a constant of the PAW file, so only its shift is given, from a reference in the same supercell. Our own code aligns each cell with the perfect one by its far atoms' core levels, and takes out the potential of a charged defect's images, as Kumagai and Oba's point charges (Phys. Rev. B 89, 195205) in the crystal's calculated static permittivity. Bader charges are from critic2, with the smooth valence density summed in the whole density's basins, so they can differ from all-electron ones. The warm-ups start from neutral atoms' density, which in a charged cell draws a harmless warning from VASP's mixer (BRMIX).", "definitions": "A positive shift is to a higher binding energy. It's that between two peaks of one sample, with one Fermi level, in the limit of few defects. A defect that moves the Fermi level also moves all the peaks together, which isn't counted. A charged defect's own potential is counted, with no screening by free carriers or by a nearby defect of the other sign. The initial-state part is from the Kohn–Sham core level in the ground state, and the screening part is the rest, which is negative where the electrons screen the hole better than at the reference. The final state is the one that an SCF with a closed shell reached, and there are no satellites, widths or intensities. Few atoms lie beside a dilute defect, so a shift doesn't show that its peak could be seen. A small v is a vacancy.", "lab_check": "This method missed its lab check, whose mark was a mean miss of 25%. On 36 shifts of a host's atom with one or two known bonds changed, r²SCAN's mean miss was 0.63 eV, or 56% of the measured shifts' mean size (59% in HSE06 and 52% in PBEsol). Of the 34 that were measured at 0.3 eV or more, it gave 33 the right sign and 1 almost no shift, but it gave the smaller shift of Si–H in silicon the wrong sign. All are lines of O, C, Si, Ge or As, so no metal's line was checked, and none was measured at a lone defect in a bulk crystal. They are of the same bond at a surface, at an interface or in a film, where its strain, screening and charge differ. Our shift was too large in 13 of the 14 where our defect was charged (mostly O–H), and too small in 15 of the 22 where it was neutral. On 6 shifts between two forms of a guest, mostly in heavily doped or implanted samples, r²SCAN's mean miss was 2.55 eV (89%), with every sign right. Most of that miss is from two shifts in SiO₂ between forms of opposite charge, which it made about 2.5 times too large.", "known_error": "In our tests in r²SCAN, a cell about twice as large moved 35 shifts at 16 charged defects by a mean 0.02 eV (1.5% of their mean size) and at most 0.08, and 12 shifts at 6 neutral ones by a mean 0.04 eV (6%) and at most 0.15, at a deep defect in silicon. A cutoff of 600 eV with harder PAW files for the light elements moved 20 shifts by a mean 0.01 eV (0.7%). Like atoms' core levels in the perfect cells differ by up to 0.04 eV, and mostly by under 0.01, so a shift of under 0.1 eV means little. Searching 47 defects again, with three times the random moves, found a state that was over 0.1 eV lower at 5 of their 154 stable charges (3%), all in oxides.", "lines": [{"line": "Zn 2p", "atom": "Zn1", "which": "part of the defect itself, on no site of Zn's own or sharing one", "neighbours_in_r²SCAN": "6 O at 2.09 to 2.22 Å", "Bader_charge_in_r²SCAN_e": 1.36, "against": "the line of Zn in the perfect crystal", "shift_eV": {"r²SCAN": -0.33, "HSE06": -0.35, "PBEsol": -0.41}, "agreement_between_methods": "The three methods agree on the sign. They span 0.08 eV, or 22% of their mean size.", "parts_in_r²SCAN_eV": {"initial_state": -0.51, "screening": 0.18}, "alignment_and_images_included_in_r²SCAN_eV": -0.37, "reference_sites_in_r²SCAN": [{"neighbours": "5 O at 1.97 to 2.34 Å", "Bader_charge_e": 1.33}]}, {"line": "O 1s", "atom": "O7", "which": "the O whose bonds the defect changes most, or one of several such, which is on or near a site of its own, 2.2 Å from the nearest part of the defect", "neighbours_in_r²SCAN": "1 Ga at 1.91 Å, 2 In at 2.18 to 2.20 Å and 1 Zn at 2.22 Å", "Bader_charge_in_r²SCAN_e": -1.3, "against": "the line of O on the same kind of site in the perfect crystal", "shift_eV": {"r²SCAN": -0.59, "HSE06": -0.61, "PBEsol": -0.56}, "shift_from_the_mean_line_of_all_its_sites_eV": {"r²SCAN": -0.7, "HSE06": -0.71, "PBEsol": -0.68}, "agreement_between_methods": "The three methods agree on the sign. They span 0.05 eV, or 9% of their mean size.", "parts_in_r²SCAN_eV": {"initial_state": -0.61, "screening": 0.02}, "alignment_and_images_included_in_r²SCAN_eV": -0.36, "reference_sites_in_r²SCAN": [{"share": 0.25, "neighbours": "2 Ga at 1.88 to 2.15 Å and 2 Zn at 1.97 to 1.98 Å", "Bader_charge_e": -1.3, "shift_from_the_mean_eV": 0.07}, {"share": 0.25, "neighbours": "2 Ga at 1.89 to 1.90 Å and 2 Zn at 1.99 to 2.34 Å", "Bader_charge_e": -1.3, "shift_from_the_mean_eV": 0.27}, {"share": 0.25, "neighbours": "1 Zn at 1.98 Å and 3 In at 2.15 to 2.17 Å", "Bader_charge_e": -1.28, "shift_from_the_mean_eV": -0.24}, {"is_this_atom's": true, "share": 0.25, "neighbours": "1 Ga at 1.94 Å and 3 In at 2.21 to 2.23 Å", "Bader_charge_e": -1.3, "shift_from_the_mean_eV": -0.1}]}, {"line": "In 3d", "atom": "In9", "which": "of the In at and around the defect, the one with the largest initial-state shift, which is on or near a site of its own, 3.2 Å from the nearest part of the defect", "neighbours_in_r²SCAN": "6 O at 2.16 to 2.24 Å", "Bader_charge_in_r²SCAN_e": 1.94, "against": "the line of In on the same kind of site in the perfect crystal", "shift_eV": {"r²SCAN": -0.38, "HSE06": -0.38, "PBEsol": -0.36}, "shift_from_the_mean_line_of_all_its_sites_eV": {"r²SCAN": -0.35, "HSE06": -0.36, "PBEsol": -0.34}, "agreement_between_methods": "The three methods agree on the sign. They span 0.02 eV, or 5% of their mean size.", "parts_in_r²SCAN_eV": {"initial_state": -0.38, "screening": 0.0}, "alignment_and_images_included_in_r²SCAN_eV": -0.35, "reference_sites_in_r²SCAN": [{"share": 0.5, "neighbours": "6 O at 2.17 to 2.23 Å", "Bader_charge_e": 1.94, "shift_from_the_mean_eV": -0.03}, {"is_this_atom's": true, "share": 0.5, "neighbours": "6 O at 2.15 to 2.21 Å", "Bader_charge_e": 1.94, "shift_from_the_mean_eV": 0.03}]}], "structure_in_r²SCAN": {"shape": "One Zn lies on a 6-fold site of In, with 6 O at 2.09 to 2.22 Å. The site of In that holds Zn is of kind 2 of 2, which has 6 O at 2.15 to 2.21 Å in the perfect crystal.", "largest_force_eV_per_Å": 0.03, "triplet_above_the_closed_shell_at_this_structure_and_k_point_eV": 2.6, "nearest_and_most_shifted_atoms": {"columns": "atom, x, y and z (Å from the defect's middle), Bader charge (e), and initial-state shift (eV; In 3d, O 1s and Zn 2p) from its own site in the perfect crystal, or for one of the defect's own atoms from its reference", "rows": ["Zn1 0.000 0.000 0.000 +1.36 -0.51", "O2 -1.592 -0.919 -0.992 -1.28 -0.59", "O3 1.597 0.914 0.991 -1.28 -0.59", "O4 0.003 1.894 -1.131 -1.30 -0.60", "O5 0.003 -1.899 1.129 -1.30 -0.60", "O6 -1.644 0.946 1.133 -1.30 -0.60", "O7 1.650 -0.950 -1.137 -1.30 -0.61", "In8 -1.619 2.807 0.002 +1.94 -0.38", "In9 1.626 -2.810 -0.004 +1.94 -0.38", "In10 1.642 2.817 0.005 +1.93 -0.38", "In11 -1.636 -2.822 -0.005 +1.93 -0.38", "In12 -3.265 -0.010 -0.003 +1.93 -0.37", "In13 3.270 0.005 0.002 +1.93 -0.38", "O14 -0.042 -0.029 3.321 -1.30 -0.28", "O15 0.046 0.022 -3.322 -1.30 -0.28", "Zn16 1.650 0.947 2.943 +1.32 -0.27"]}, "primitive_cell_Å": ["6.6346 0.0248 0.0275", "-1.6479 2.8543 0.0000", "1.6985 0.9806 8.6074"], "supercell_matrix": [[-2, -3, 1], [0, 3, -1], [-1, -3, -1]], "nearest_image_Å": 13.2}, "run_times": ["r²SCAN relaxation in VASP, with core levels and a triplet's single point (168 atoms): 1,639 s on 16 vCPUs (Intel Xeon).", "r²SCAN relaxation of the perfect cell in VASP, with core levels (168 atoms): 1,183 s on 16 vCPUs (AMD EPYC).", "r²SCAN single point in VASP, and its Bader charges in critic2, 2 runs (168 atoms): 739 to 760 s each on 16 vCPUs (AMD EPYC, Intel Xeon).", "r²SCAN single points without a core hole and with each, in VASP, from a semilocal warm-up, 4 runs (168 atoms): 1,094 to 4,280 s each on 16 vCPUs (AMD EPYC).", "HSE06 single point without a core hole, in VASP, from a semilocal warm-up, 2 runs (168 atoms): 2,660 to 3,777 s each on 16 vCPUs (AMD EPYC, Intel Xeon).", "HSE06 single point with a core hole, in VASP, from a semilocal warm-up, 10 runs (168 atoms): 2,747 to 4,583 s each on 16 vCPUs (AMD EPYC, Intel Xeon).", "PBEsol single points without a core hole and with each, in VASP, from a semilocal warm-up, 4 runs (168 atoms): 609 to 3,202 s each on 16 vCPUs (AMD EPYC).", "PBEsol single point without a core hole, in VASP, from a semilocal warm-up (168 atoms): 293 s on 16 vCPUs (AMD EPYC)."]}